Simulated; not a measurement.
{"formula": "Al4SiC4", "space_group": "P6_3mc", "property": "dielectric response", "method": {"name": "r²SCAN perturbation theory, at 0 K", "program": "dft", "known_error": "In our tests against measurements, in r²SCAN, electronic permittivities of main-group and closed-shell compounds were typically 4% too high (65 crystals), and static ones under 20 were 4% off (85, mostly measured at room temperature)."}, "notes": ["In our tests on crystals that have gaps under 1.5 eV and no Pb or Bi, the electronic permittivity was up to 40% off.", "The indices and the reflectance, at normal incidence, hold well below the gap and above the vibrations, and the polarisability is by Clausius and Mossotti's relation. A single permittivity is a mean over directions, and the single index and the reflectance follow from the mean electronic permittivity. The principal indices are listed lowest first, and the birefringence is their spread.", "Tensors have x along a and y in the plane of a and b, and a Born tensor is that of the atom at its site's listed position, with a row for each direction of the field. An element's sites are numbered in the structure's order.", "The listed frequencies are harmonic, at Γ and transverse, with each degenerate set given once. Stability away from Γ wasn't calculated.", "The static permittivity is for a cell that keeps its shape, so it leaves out any part from a piezoelectric strain.", "The remaining notes are on the crystal's structure and ground state.", "The gap in r²SCAN is typically 20 to 30% too narrow, by our tests."], "caution": "The crystal's structure or ground state is in some doubt; see the notes after the results.", "values": {"static_permittivity": 14.5, "electronic_permittivity": 7.13, "ionic_permittivity": 7.34, "refractive_index": 2.67, "principal_refractive_indices": [2.61, 2.61, 2.787], "birefringence": 0.177, "reflectance_below_the_gap": 0.207, "electronic_polarisability_Å3_per_formula_unit": 16.2, "static_permittivity_tensor": [[13.6, 0, 0], [0, 13.6, 0], [0, 0, 16.2]], "electronic_permittivity_tensor": [[6.81, 0, 0], [0, 6.81, 0], [0, 0, 7.77]], "born_charges_e": [{"site": "Al1", "mean": 2.36, "tensor": [[2.31, 0, 0], [0, 2.31, 0], [0, 0, 2.48]]}, {"site": "Al2", "mean": 2.43, "tensor": [[2.23, 0, 0], [0, 2.23, 0], [0, 0, 2.83]]}, {"site": "Al3", "mean": 2.59, "tensor": [[2.52, 0, 0], [0, 2.52, 0], [0, 0, 2.73]]}, {"site": "Al4", "mean": 2.6, "tensor": [[2.51, 0, 0], [0, 2.51, 0], [0, 0, 2.79]]}, {"site": "Si", "mean": 2.74, "tensor": [[2.71, 0, 0], [0, 2.71, 0], [0, 0, 2.81]]}, {"site": "C1", "mean": -3.09, "tensor": [[-2.66, 0, 0], [0, -2.66, 0], [0, 0, -3.94]]}, {"site": "C2", "mean": -3.63, "tensor": [[-3.84, 0, 0], [0, -3.84, 0], [0, 0, -3.21]]}, {"site": "C3", "mean": -2.94, "tensor": [[-2.94, 0, 0], [0, -2.94, 0], [0, 0, -2.92]]}, {"site": "C4", "mean": -3.08, "tensor": [[-2.83, 0, 0], [0, -2.83, 0], [0, 0, -3.58]]}], "infrared_active_frequencies_cm-1": [151, 196, 282, 292, 292, 318, 409, 476, 536, 590, 609, 746, 784, 805, 843, 896], "permittivity_that_each_adds": [0.37, 0.02, 0.0, 0.73, 0.03, 0.14, 0.0, 2.51, 0.57, 0.73, 0.73, 0.62, 0.26, 0.6, 0.02, 0.01], "other_optical_frequencies_cm-1": [85, 103, 172, 175, 212, 277, 295, 363, 434, 476, 537, 609, 648, 784, 805, 835, 879, 913], "highest_polar_longitudinal_frequency_cm-1": 913}, "structure": {"cell": {"a": 3.276, "c": 21.687}, "sites": [["Al", "2a", 0, 0, 0], ["Al", "2b", "1/3", "2/3", 0.0849], ["Al", "2b", "1/3", "2/3", 0.3035], ["Al", "2b", "1/3", "2/3", 0.8956], ["Si", "2a", 0, 0, 0.1858], ["C", "2a", 0, 0, 0.1], ["C", "2a", 0, 0, 0.3488], ["C", "2b", "1/3", "2/3", 0.2132], ["C", "2b", "1/3", "2/3", 0.9836]], "relaxed_in": "r²SCAN", "starting_structure": "a measured one from the Crystallography Open Database"}, "ground_state": {"method": "r²SCAN", "program": "dft", "energy_above_hull_meV_per_atom": 51, "magnetic_order": "none"}, "notes_on_the_results": {"notes": ["Of the 7.34 that the ions add to the mean permittivity, 2.51 comes from the vibration at 476 cm⁻¹ (kinetic energy 83% C and 17% Al), 0.73 from that at 609 cm⁻¹ (69% C and 30% Si) and 0.73 from that at 590 cm⁻¹ (60% C and 36% Al). The lowest vibration that adds 0.1 or more is at 151 cm⁻¹ (74% Al and 20% C), and adds 0.37. The polar vibrations' mean frequency, weighted by what each adds and taken over inverse squares, is 397 cm⁻¹.", "The lowest optical vibration's kinetic energy is 56% Al, 28% C and 16% Si, and the highest one's 76% C and 20% Si.", "The remaining notes are on the crystal's structure and ground state.", "Learned potentials relaxed some other structures of this formula and put them higher, and DFT didn't calculate them, so one may still be lower."]}, "run_times": {"this_property": ["r²SCAN DFPT Γ-point phonons, permittivity and Born charges with their ground state (18 atoms, 128 k-points, 128-point k-mesh for the field's response in a reduced basis): 3.4 min on 16 vCPUs (AMD EPYC)."]}}